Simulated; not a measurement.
{"formula": "Mg2Cu2SbAs", "space_group": "Pm", "property": "electric field gradients and quadrupole couplings", "method": {"name": "r²SCAN", "program": "dft", "known_error": "In our tests on 74 crystals, 83 quadrupole couplings of various elements lay typically 10% from the measured ones, and within 25% four times in five, though small ones can be far off."}, "notes": ["The gradients are for atoms at rest. Vzz is the tensor's principal value of largest size. A coupling is the size of eQVzz/h, for the isotope's tabulated quadrupole moment Q (Stone, IAEA, INDC(NDS)-0833, 2021). A site's number counts its element's sites in the structure's order.", "Spin–orbit coupling is left out, which can move the gradients at and beside Sb. In our tests it moved some heavy elements' by next to nothing, and Bi's in Bi₂Se₃ by over half."], "caution": "Some of these results are doubtful; see the notes after them.", "values": {"sites": {"Mg1": {"Vzz_1e21_V_per_m2": 0.27, "asymmetry": 0.09, "isotope": "25Mg", "quadrupole_coupling_size_MHz": 1.28, "highest_NQR_line_MHz": 0.384}, "Mg2": {"Vzz_1e21_V_per_m2": -0.48, "asymmetry": 0.22, "isotope": "25Mg", "quadrupole_coupling_size_MHz": 2.29, "highest_NQR_line_MHz": 0.681}, "Mg3": {"Vzz_1e21_V_per_m2": -0.25, "asymmetry": 0.24, "isotope": "25Mg", "quadrupole_coupling_size_MHz": 1.21, "highest_NQR_line_MHz": 0.36}, "Mg4": {"Vzz_1e21_V_per_m2": -0.21, "asymmetry": 0.8, "isotope": "25Mg", "quadrupole_coupling_size_MHz": 1.0, "highest_NQR_line_MHz": 0.274}, "Mg5": {"Vzz_1e21_V_per_m2": 0.35, "asymmetry": 0.55, "isotope": "25Mg", "quadrupole_coupling_size_MHz": 1.69, "highest_NQR_line_MHz": 0.481}, "Mg6": {"Vzz_1e21_V_per_m2": 0.2, "asymmetry": 0.17, "isotope": "25Mg", "quadrupole_coupling_size_MHz": 0.953, "highest_NQR_line_MHz": 0.284}, "Mg7": {"Vzz_1e21_V_per_m2": -0.22, "asymmetry": 0.84, "isotope": "25Mg", "quadrupole_coupling_size_MHz": 1.06, "highest_NQR_line_MHz": 0.288}, "Mg8": {"Vzz_1e21_V_per_m2": 0.43, "asymmetry": 0.15, "isotope": "25Mg", "quadrupole_coupling_size_MHz": 2.09, "highest_NQR_line_MHz": 0.624}, "Cu1": {"Vzz_1e21_V_per_m2": -0.28, "asymmetry": 0.06, "Vzz_axis": "along its bonds to As and Mg", "isotope": "63Cu", "quadrupole_coupling_size_MHz": 1.51, "highest_NQR_line_MHz": 0.754}, "Cu2": {"Vzz_1e21_V_per_m2": -0.76, "asymmetry": 0.14, "Vzz_axis": "along its bonds to As and Mg", "isotope": "63Cu", "quadrupole_coupling_size_MHz": 4.03, "highest_NQR_line_MHz": 2.02}, "Cu3": {"Vzz_1e21_V_per_m2": 0.53, "asymmetry": 0.5, "Vzz_axis": "at 80° to its shortest bond (to Sb)", "isotope": "63Cu", "quadrupole_coupling_size_MHz": 2.82, "highest_NQR_line_MHz": 1.47}, "Cu4": {"Vzz_1e21_V_per_m2": 0.2, "asymmetry": 0.94, "Vzz_axis": "along its bonds to Mg and Sb", "isotope": "63Cu", "quadrupole_coupling_size_MHz": 1.04, "highest_NQR_line_MHz": 0.594}, "Cu5": {"Vzz_1e21_V_per_m2": -0.58, "asymmetry": 0.43, "Vzz_axis": "at 37° to its shortest bond (to Mg)", "isotope": "63Cu", "quadrupole_coupling_size_MHz": 3.09, "highest_NQR_line_MHz": 1.59}, "Cu6": {"Vzz_1e21_V_per_m2": -0.96, "asymmetry": 0.95, "Vzz_axis": "along its bonds to As and Mg", "isotope": "63Cu", "quadrupole_coupling_size_MHz": 5.13, "highest_NQR_line_MHz": 2.93}, "Cu7": {"Vzz_1e21_V_per_m2": -0.68, "asymmetry": 0.28, "Vzz_axis": "along c (along its bonds to As and Mg)", "isotope": "63Cu", "quadrupole_coupling_size_MHz": 3.6, "highest_NQR_line_MHz": 1.82}, "Cu8": {"Vzz_1e21_V_per_m2": -0.2, "asymmetry": 0.5, "Vzz_axis": "at 88° to its shortest bond (to As)", "isotope": "63Cu", "quadrupole_coupling_size_MHz": 1.07, "highest_NQR_line_MHz": 0.557}, "Sb1": {"Vzz_1e21_V_per_m2": 1.79, "asymmetry": 0.46, "isotope": "121Sb", "quadrupole_coupling_size_MHz": 23.5, "highest_NQR_line_MHz": 6.79}, "Sb2": {"Vzz_1e21_V_per_m2": 2.45, "asymmetry": 0.32, "isotope": "121Sb", "quadrupole_coupling_size_MHz": 32.1, "highest_NQR_line_MHz": 9.45}, "Sb3": {"Vzz_1e21_V_per_m2": -1.88, "asymmetry": 0.52, "isotope": "121Sb", "quadrupole_coupling_size_MHz": 24.7, "highest_NQR_line_MHz": 7.06}, "Sb4": {"Vzz_1e21_V_per_m2": 2.95, "asymmetry": 0.74, "isotope": "121Sb", "quadrupole_coupling_size_MHz": 38.7, "highest_NQR_line_MHz": 10.7}, "As1": {"Vzz_1e21_V_per_m2": 1.85, "asymmetry": 0.95, "isotope": "75As", "quadrupole_coupling_size_MHz": 13.9, "highest_NQR_line_MHz": 7.91}, "As2": {"Vzz_1e21_V_per_m2": -2.0, "asymmetry": 0.25, "isotope": "75As", "quadrupole_coupling_size_MHz": 15.1, "highest_NQR_line_MHz": 7.61}, "As3": {"Vzz_1e21_V_per_m2": -1.57, "asymmetry": 0.2, "isotope": "75As", "quadrupole_coupling_size_MHz": 11.8, "highest_NQR_line_MHz": 5.96}, "As4": {"Vzz_1e21_V_per_m2": -1.81, "asymmetry": 0.8, "isotope": "75As", "quadrupole_coupling_size_MHz": 13.6, "highest_NQR_line_MHz": 7.51}}}, "structure": {"cell": {"a": 10.445, "b": 4.276, "c": 10.448, "beta": 109.52}, "sites": [["Mg", "1a", 0, 0, 0], ["Mg", "1a", 0.2394, 0, 0.74], ["Mg", "1a", 0.485, 0, 0.4894], ["Mg", "1a", 0.7315, 0, 0.2488], ["Mg", "1b", 0.1212, 0.5, 0.3703], ["Mg", "1b", 0.3635, 0.5, 0.1231], ["Mg", "1b", 0.6056, 0.5, 0.8607], ["Mg", "1b", 0.8666, 0.5, 0.626], ["Cu", "1a", 0.2421, 0, 0.492], ["Cu", "1a", 0.4846, 0, 0.2462], ["Cu", "1a", 0.7389, 0, 0.994], ["Cu", "1a", 0.9962, 0, 0.7535], ["Cu", "1b", 0.1206, 0.5, 0.1225], ["Cu", "1b", 0.3547, 0.5, 0.8636], ["Cu", "1b", 0.6072, 0.5, 0.6096], ["Cu", "1b", 0.858, 0.5, 0.372], ["Sb", "1a", 0.4845, 0, 0.9919], ["Sb", "1a", 0.7371, 0, 0.7414], ["Sb", "1a", 0.9892, 0, 0.4969], ["Sb", "1b", 0.8651, 0.5, 0.1211], ["As", "1a", 0.2425, 0, 0.2464], ["As", "1b", 0.1163, 0.5, 0.874], ["As", "1b", 0.3617, 0.5, 0.6148], ["As", "1b", 0.6089, 0.5, 0.3678]], "relaxed_in": "r²SCAN", "starting_structure": "a calculated one from the Open Quantum Materials Database"}, "ground_state": {"method": "r²SCAN", "program": "dft", "energy_above_hull_meV_per_atom": 65, "magnetic_order": "none"}, "notes_on_the_results": {"notes": ["At Cu4, a coarser mesh of k-points changes the gradient by 7%.", "At Cu8, a coarser mesh of k-points changes the gradient by 8%.", "By Löwdin's projections, Cu2's d orbitals hold 9.81 electrons, and dxy + dx²−y² − (dxz + dyz)/2 − dz² is 0.00, with z along the axis of Vzz; Cu6's d orbitals hold 9.81 electrons, and dxy + dx²−y² − (dxz + dyz)/2 − dz² is 0.00, with z along the axis of Vzz; Cu7's d orbitals hold 9.81 electrons, and dxy + dx²−y² − (dxz + dyz)/2 − dz² is 0.00, with z along the axis of Vzz. These counts move charge from anions to cations, so they compare only between sites with like neighbours, and to about 0.03 electron. A positive imbalance makes Vzz more positive, but uneven p orbitals, which aren't counted, often outweigh it.", "At Mg1, Mg2, Mg3, Mg4, Mg5, Mg6, Mg7, Mg8, Sb1, Sb2, Sb3, Sb4, As1, As2, As3 and As4, a coarser mesh of k-points may change the gradient by up to a quarter, or by 0.04 × 10²¹ V/m² where it is small.", "Where the asymmetry is near 1, Vzz's sign and axis say little."]}, "run_times": {"this_property": ["r²SCAN single point with electric field gradients, 2 runs (24 atoms): 51 s (192 k-points) and 3.3 min (432 k-points) on 16 vCPUs (Intel Xeon).", "r²SCAN single point (24 atoms, 192 k-points): 1.9 min on 16 vCPUs (Intel Xeon).", "Together these used 97 vCPU-minutes."]}}